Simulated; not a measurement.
{"formula": "K2Ta3Cl9", "space_group": "C2/m", "property": "band gap under pressure", "method": {"name": "r²SCAN+rVV10, from cells of slightly less and more volume with the shape and atoms relaxed, at 0 K", "program": "dft", "known_error": "In our tests of r²SCAN on nine mostly stiff crystals without moments, the gap's dE/d ln V was on average 1.0 eV from the measured one and its dE/dP 7 meV per GPa, though a soft crystal's error per GPa can be many times that."}, "notes": ["The slopes leave out spin–orbit coupling, which can change them.", "The remaining notes are on the crystal's structure and ground state.", "The gap of a halide in r²SCAN+rVV10 is typically 25 to 35% too narrow, by our tests."], "caution": "Some of these results are doubtful; see the notes after them.", "structure": {"cell": {"a": 10.077, "b": 16.228, "c": 9.381, "beta": 115.63}, "sites": [["K", "8j", 0.1031, 0.1606, 0.3206], ["Ta", "4i", 0.3853, 0, 0.1341], ["Ta", "8j", 0.1359, 0.4115, 0.1417], ["Cl", "4g", 0, 0.2874, 0], ["Cl", "4i", 0.1717, 0, 0.6622], ["Cl", "4i", 0.2389, 0, 0.2992], ["Cl", "8j", 0.0257, 0.3934, 0.3274], ["Cl", "8j", 0.1905, 0.2017, 0.6752], ["Cl", "8j", 0.2003, 0.107, 0.9905]], "relaxed_in": "r²SCAN+rVV10", "starting_structure": "a measured one from the Crystallography Open Database"}, "values": {"gap_slope_with_pressure_meV_per_GPa": -40.5, "gap_slope_with_log_volume_eV": 0.79, "least_direct_gap_slope_with_log_volume_eV": 0.49, "hydrostatic_bulk_modulus_GPa": 19.5}, "ground_state": {"method": "r²SCAN+rVV10", "program": "dft", "energy_above_hull_meV_per_atom": 0, "band_gap_eV": 1.45, "band_gap_with_spin_orbit_eV": 1.35, "magnetic_order": "none"}, "notes_on_the_results": {"notes": ["With 2% less and more volume (steps of 0.02 in ln V), and the shape and atoms relaxed, the pressure changes by +0.42 and −0.36 GPa, which is a bulk modulus of 19.5 GPa. Each 1% of volume changes a by 0.06%, b by 0.54% and c by 0.33%, and the angles too.", "The r²SCAN+rVV10 gap changes by −16 meV when squeezed and by +15 meV when stretched, so dE/d ln V is 0.79 eV and dE/dP is −40.5 meV per GPa.", "The least direct gap changes by −10 meV when squeezed and by +10 meV when stretched, so its dE/d ln V is 0.49 eV and its dE/dP is −25.1 meV per GPa.", "Its elastic constants didn't settle whether the structure is mechanically stable, and these results are for it with its symmetry kept.", "A slope of under 1 eV in the volume is within the method's error, so even its sign is unsure."]}, "run_times": {"this_property": ["r²SCAN+rVV10 relaxation in a fixed cell, 9 runs (28 atoms, 4×4×4 k-mesh): from 30 s (3 steps) to 44 s (4 steps) on 16 vCPUs (AMD EPYC), summing to 5.2 min.", "r²SCAN+rVV10 single point with band energies, 3 runs (28 atoms, 20 k-points): from 16 s to 20 s (both of those: bands at 46 k-points) on 16 vCPUs (AMD EPYC), summing to 54 s.", "Together these used 98 vCPU-minutes."]}}